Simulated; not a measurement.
{"formula": "La8Te4SeS3", "space_group": "R-3m", "property": "orbital make-up of the electronic states", "method": {"name": "r²SCAN+rVV10, with Löwdin's projections of the states", "program": "our DFT code", "known_error": "In our tests on 61 crystals, our DFT code and VASP agreed within 0.05 eV on a centre and 1 point on a share nine times in ten, but another choice of orbitals often changes a share by 10 to 60% of itself, and typically moves a centre by 0.1 eV, or by 0.3 for an early metal's d and 0.7 for a metal's p."}, "notes": ["Our DFT code projects the states on free atoms' orbitals, made orthogonal by Löwdin's method, and our own script averages over energy, so counts and shares are approximate.", "A shell's centre is the mean energy of the middle 80% of its filled states, over all its element's atoms, and its marks are the means around their 10% and 90% points. Its count includes its share of the bonds, so a formally empty shell has one too.", "Energies are from the Fermi level, and states are counted down to −12 eV, or −17 for La 5d, Te 5s, Te 5p, Se 4p and S 3p. A shell may have gaps between its marks, so its centre is a mean and needn't be a level. Weight in a distant band can pull a mark far out, and the centre too.", "Densities of states are of both spins, and are converged to about 5%, except beside narrow peaks and in dips. Those at the Fermi level are averaged over about 0.1 eV, so beside a steep edge they take in its tail.", "The rest of the states lies in shells that aren't named, such as most elements' outer s, or in no orbital, as between the atoms. Most metals' empty p shells aren't projected on, so their neighbours' counts and shares take in part of that weight.", "The d shell of La is wide enough to take in part of the neighbours' states, so its weight in the filled states and at the Fermi level can be too high.", "The f shell of La is empty in the free atom, so its count is mixed in from other states, and its weight in the filled states and at the Fermi level depends much on the projection.", "These states are calculated without spin–orbit coupling, which would split Se 4p and Te 5p."], "structure": {"cell": {"a": 8.683, "c": 21.847}, "sites": [["La", "6c", 0, 0, 0.2369], ["La", "18h", 0.1628, 0.8372, 0.0954], ["Te", "3a", 0, 0, 0], ["Te", "9e", 0.5, 0, 0], ["Se", "3b", 0, 0, 0.5], ["S", "9d", 0.5, 0, 0.5]], "relaxed_in": "r²SCAN+rVV10", "starting_structure": "a calculated one from the Alexandria database"}, "values": {"filled_shells": {"La 5d": {"electrons_per_atom": 2.1, "centre_eV": null, "lower_mark_eV": null, "upper_mark_eV": -0.4}, "La 4f": {"electrons_per_atom": 0.2, "centre_eV": -2.31, "lower_mark_eV": -4.9, "upper_mark_eV": -0.2}, "Te 5s": {"electrons_per_atom": 1.6, "centre_eV": -12.05, "lower_mark_eV": -12.2, "upper_mark_eV": -11.9}, "Te 5p": {"electrons_per_atom": 4.4, "centre_eV": -3.72, "lower_mark_eV": -4.8, "upper_mark_eV": -3.0}, "Se 4p": {"electrons_per_atom": 4.4, "centre_eV": -4.58, "lower_mark_eV": -5.3, "upper_mark_eV": -3.6}, "S 3p": {"electrons_per_atom": 4.4, "centre_eV": -4.8, "lower_mark_eV": -5.3, "upper_mark_eV": -3.9}}, "states_at_the_fermi_level_per_eV_per_atom": 0.32, "mean_states_per_eV_per_atom_in_ranges_from_the_fermi_level": {"−1.5 to 0 eV": 0.33, "−0.3 to 0 eV": 0.36, "0 to 0.3 eV": 0.48, "0 to 1.5 eV": 1.34}, "shares_at_the_fermi_level_percent": {"La 5d": 73, "La 4f": 16, "Te 5p": 4, "S 3p": 1, "Se 4p": 1, "the rest": 6}, "states_at_the_fermi_level_per_eV_per_atom_of_its_element": {"La 5d": 0.46, "La 4f": 0.1, "Te 5s": 0.002, "Te 5p": 0.045, "Se 4p": 0.029, "S 3p": 0.024}}, "ground_state": {"method": "r²SCAN+rVV10", "program": "our DFT code", "energy_above_hull_meV_per_atom": 4, "magnetic_order": "none"}, "notes_on_the_results": {"notes": ["Part of La 5d lies far down, among the s bands, which pull its lower mark down to −8.7 eV, and can pull its centre too, which comes out at −3.13 eV, so neither is given as a value.", "Within 1.5 eV of the Fermi level the density of states, per eV and atom and averaged over about 0.1 eV, is highest (5.57) at the upper end of that range. Within 1.5 eV of the Fermi level it is lowest (0.089) at the lower end of that range."]}, "run_times": {"this_property": ["Our DFT code, r²SCAN+rVV10 single point with density of states (16 atoms, 5×5×5 k-mesh, 10×10×10 k-mesh for the density of states): 60 s on 16 vCPUs (AMD EPYC)."]}}